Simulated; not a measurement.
{"formula": "CuBeP", "space_group": "P4/nmm", "property": "spin–orbit splittings at the band edges", "method": {"name": "r²SCAN with spin–orbit coupling", "program": "dft", "known_error": "In our tests on 11 semiconductors with no atom heavier than tellurium, r²SCAN's split-off energies were typically 5% under the measured ones (in Carrier and Wei, arXiv:cond-mat/0403409), while its gaps are usually too narrow, and its spin splittings have had only one test against measurement (Sakano et al., arXiv:1205.3005)."}, "notes": ["The bands, and so the gap, were made self-consistent with spin–orbit coupling, with no atom moved.", "The crystal has an inversion, which with time reversal keeps every level twofold, so no band's spins are split."], "values": {"r²SCAN_gap_without_the_coupling_eV": 0.77, "r²SCAN_gap_with_the_coupling_eV": 0.76, "valence_top_at": "Γ", "conduction_bottom_at": "Z", "valence_spin_splitting_meV": 0, "valence_spin_splitting_coefficient_α_eV_Å": 0, "conduction_spin_splitting_meV": 0, "conduction_spin_splitting_coefficient_α_eV_Å": 0}, "structure": {"origin_choice": 2, "cell": {"a": 3.728, "c": 5.385}, "sites": [["Cu", "2a", 0.75, 0.25, 0], ["Be", "2b", 0.75, 0.25, 0.5], ["P", "2c", 0.25, 0.25, 0.2777]], "relaxed_in": "r²SCAN", "starting_structure": "a calculated one from the Alexandria database"}, "ground_state": {"method": "r²SCAN", "program": "dft", "energy_above_hull_meV_per_atom": 15, "magnetic_order": "none"}, "notes_on_the_results": {"notes": ["Without the coupling, neither edge is a threefold level that lies clear of the other bands, so no split-off energy is given.", "The remaining notes are on the crystal's structure and ground state.", "At its size, the gap in r²SCAN is typically 20 to 40% too narrow, by our tests, and can be under half the real one."]}, "run_times": {"this_property": ["r²SCAN+SOC single point with band energies (6 atoms, 245 k-points, with a search for the band edges over many further k-points): 5 s on 16 vCPUs (Intel Xeon)."]}}